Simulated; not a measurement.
{"formula": "Sr2CaGaO", "space_group": "P4/mmm", "property": "plasma frequency and Fermi velocity", "method": {"name": "r²SCAN+rVV10", "program": "The DFT code and BoltzTraP2 26.3.1", "known_error": "In our tests on 28 metals, its plasma frequencies missed the measured ones by 13% in the median and were mostly too high, most of all in the magnets Fe and FeSn, at 1.7 and 2.6 times the measured."}, "notes": ["BoltzTraP2 interpolated the bands from 550 irreducible k-points. The sums over the Fermi surface are at 300 K, without spin–orbit coupling. The plasma frequency is Drude's, unscreened. All electrons are taken to have one mean free path λ, which isn't calculated. Correlations that make electrons heavier are left out.", "These are the figures of the magnetic order that is given, and can change much with that order."], "caution": "The crystal's structure or ground state is in some doubt; see the notes after the results.", "values": {"plasma_frequency_eV": 2.52, "rms_fermi_velocity_1e5_m_per_s": 4.39, "resistivity_times_mean_free_path_1e-16_ohm_m2": 37.4, "lowest_plasma_frequency_eV": 2.33, "highest_plasma_frequency_eV": 2.87, "resistivity_times_mean_free_path_along_best_axis_1e-16_ohm_m2": 28.9, "resistivity_times_mean_free_path_along_worst_axis_1e-16_ohm_m2": 43.9}, "structure": {"cell": {"a": 5.192, "c": 4.615}, "sites": [["Sr", "2e", 0, 0.5, 0.5], ["Ca", "1a", 0, 0, 0], ["Ga", "1c", 0.5, 0.5, 0], ["O", "1b", 0, 0, 0.5]], "relaxed_in": "r²SCAN+rVV10", "starting_structure": "a calculated one from the Alexandria database"}, "ground_state": {"method": "r²SCAN+rVV10", "program": "dft", "energy_above_hull_meV_per_atom": 70, "magnetic_order": "antiferromagnetic"}, "notes_on_the_results": {"notes": ["The plasma frequency is 2.33 eV in the ab plane and 2.87 along c, with a root mean square of 2.52. On their own k-mesh, these sums have 0.31 states per eV and atom at the Fermi level.", "The resistivity times λ is 43.9 × 10⁻¹⁶ Ω m² in the ab plane and 28.9 along c, with a harmonic mean of 37.4.", "The remaining notes are on the crystal's structure and ground state.", "Only some starts reach its moments, and DFT often gives such a metal moments that the real one lacks, so this one's may not be real."]}, "run_times": {"this_property": ["r²SCAN+rVV10 single point with band energies, 7 runs (10 atoms, 384 k-points, spin-polarised): from 16 s (bands at 216 k-points) to 45 s (bands at 90 k-points) on 16 vCPUs, summing to 3.5 min.", "BoltzTraP2, band interpolation and Boltzmann transport, 4 runs (10 atoms, 10 bands): from 4 s (40 irreducible k-points) to 9 s (216 irreducible k-points) on 4 vCPUs (AMD EPYC), summing to 25 s.", "Together these used 58 vCPU-minutes."]}}